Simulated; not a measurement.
{"property": "core-level binding energies and their shifts (XPS)", "surface": "bare W(110)", "species": "NF3 (nitrogen trifluoride), adsorbed whole. Its N is bonded to 1 W of the surface.", "structure_from": "r²SCAN+rVV10 in our DFT code relaxed it, after a search with a learned potential. It's the lowest structure found in which the adsorbate stays whole, but the search also met a lower product of a reaction. In that functional it lies at -0.52 eV from the clean slab and the free adsorbate.", "series": ["Core levels after adsorption of fluorinating gases on bare W(110), changing the gas", "Core levels after adsorption of the compounds MF3 on bare W(110), changing the central atom M", "Core levels after adsorption of NF3 on the close-packed faces of bare metals, changing the metal", "Core levels after adsorption of NF3 on the metals, nitrides and oxides that meet in selective deposition, changing the surface"], "slab": "The slab was cut from the bulk crystal, with 4 atomic layers. The lowest 2 are held at the bulk's places. Here its cell has 64 W, N and 3 F in all, on 1.13 nm², which makes 0.88 of the added species per nm².", "definition": "A binding energy is the energy that takes one electron out of that atom's core shell, with the other electrons relaxed and the nuclei held, as in the main line of an X-ray photoelectron spectrum (XPS). It counts from the Fermi level. For a shift from a gas, the clean face's work function is added. A shift is this line less the other, so that a positive one is a higher binding energy. Its initial-state part is the change in the depth of the shell's Kohn–Sham level without a hole, and its final-state part is the rest, which is negative where the hole is better screened. Satellites, multiplets and vibrations are left out.", "method": "Plane-wave PAW DFT in VASP 6.6.1, in r²SCAN, RPBE and PBEsol, all on that one structure, with a cutoff of 450 eV, real-space projectors, Gaussian smearing of 0.15 eV, a Γ-centred 3×3 mesh, and the Coulomb kernel cut off across the vacuum. The PAW files are W_sv_GW, N_GW and F. Each energy is the difference of two self-consistent total energies, with and without the hole (ΔSCF). The hole is spherical and has no spin, and the rest of the core is frozen. The runs have no spin. The electron goes to the Fermi level. Our own classical correction, for a charge and its mirror image with the calculated dipole, takes out the repulsion of the hole's periodic images. Charges are Bader's, from critic2, and count the hole's own. They're only a rough guide to a shift, since a hole makes its atom's basin swell, and the border between two atoms of one element moves easily. So a species' gain of Bader electrons overstates what the hole draws from the slab, most of all where its atom is bonded to the surface. A bond here is a distance within about 0.4 Å of the sum of two covalent radii.", "scale": "The calculation gives only differences, so each functional is made to match one measured line of each element, which no shift depends on: N 1s at 405.52 eV in NH3 gas (as given by Jana and Herbert, 2023); F 1s at 694.31 eV in HF gas (as given by Beach, 1985); W 4f7/2 at 31.4 eV from the Fermi level in tungsten (as given by the X-Ray Data Booklet).", "known_errors": "Our lab check was on faces of metals, clean and with atoms or small molecules. r²SCAN missed 19 measured shifts of the substrate's own top atoms by 0.07 eV on average, or 20% of their mean size (RPBE by 0.06 eV and PBEsol by 0.06 eV), and by 0.1 at most, and had the right sign in 15 of the 15 of 0.2 eV or more. It missed 34 binding energies by 0.20 eV on average, or 0.05% (RPBE by 0.26 eV and PBEsol by 0.27 eV), and by 0.7 at most. In a change of those from one species or surface to another it missed by 0.29 eV, or 23% of the changes' mean size. That met our own marks. It had no case like this one, with such a species on this sort of substrate, so these values' errors may be larger. On the molecules by which we chose the PAW files, r²SCAN's shifts differed on average from those of all-electron PySCF, whose whole core relaxes, by 0.04 eV for N (1%; 8 molecules; 0.02 eV in the final-state part alone), 0.03 eV for F (3%; 8 molecules; 0.01 eV in the final-state part alone) and 0.07 eV for W (1%; 4 molecules; 0.03 eV in the final-state part alone). In tests on Al, Cu or Ru, a line moved by 0.02 eV on average and 0.07 at most with the holes twice as far apart, at the same coverage (6 holes, in PBEsol); by 0.01 eV on average and 0.02 at most with a finer k-mesh (6 holes, in PBEsol); by 0.04 eV on average and 0.14 at most with a cutoff of 600 eV and exact projectors (6 holes, in r²SCAN). At the top of a tall species the holes' distance moved one by 0.11 eV. No thicker slab of a metal was tested. No shift of a surface species from a free molecule was checked against measurements, and such a one also has the error of the face's vacuum level. The lines are for this coverage, and include the field of the species in the other cells. In three PBEsol tests outside metals, a quarter of the coverage moved a line by 0.14 to 0.37 eV, or 14 to 27% of the species' change to the vacuum level. A line also depends on its structure: bonds 0.02 Å shorter moved one molecule's Hf 4f by 0.22 eV.", "substrate": {"about": "Its own lines are of a hole in a supercell of 64 atoms of the bulk crystal, at the slab's calculated lattice. The scales' crystals have lattices of their own, so even a pure metal's line can differ a little from the one that sets its scale.", "binding_energy_eV": {"W 4f7/2": {"r²SCAN": 31.39, "RPBE": 31.39, "PBEsol": 31.39}}, "clean_face's_work_function_eV": {"r²SCAN": 4.92, "RPBE": 4.68, "PBEsol": 4.92}, "work_function_with_the_species_in_r²SCAN_eV": 4.72}, "lines": [{"line": "N 1s", "atom": "N1", "which_is": "N in NF3, bonded to 3 F, and to W of the surface", "atoms_like_it_with_itself": 1, "bond_lengths_ang": {"F": [1.39, 1.39, 1.4], "surface W": [2.31]}, "height_over_the_clean_face's_outermost_heavy_atom_ang": 2.4, "binding_energy_eV": {"r²SCAN": 404.97, "RPBE": 404.63, "PBEsol": 404.78}, "shifts": [{"from": "free NF3's N bonded to 3 F", "eV": {"r²SCAN": -4.32, "RPBE": -4.57, "PBEsol": -4.43}, "initial-state_part_in_r²SCAN_eV": 1.34, "final-state_part_in_r²SCAN_eV": -5.66}], "in_r²SCAN": {"bader_charge_without_and_with_the_hole_e": [0.7, 0.25], "species'_gain_of_bader_electrons_with_the_hole": 1.06, "correction_for_the_hole's_images_already_included_eV": 0.0}}, {"line": "F 1s", "atom": "F2", "which_is": "F in NF3, bonded to N", "atoms_like_it_with_itself": 3, "bond_lengths_ang": {"N": [1.39]}, "height_over_the_clean_face's_outermost_heavy_atom_ang": 3.0, "binding_energy_eV": {"r²SCAN": 686.0, "RPBE": 685.9, "PBEsol": 685.97}, "shifts": [{"from": "free NF3's F bonded to N", "eV": {"r²SCAN": -3.88, "RPBE": -4.01, "PBEsol": -3.89}, "initial-state_part_in_r²SCAN_eV": 0.64, "final-state_part_in_r²SCAN_eV": -4.52}], "in_r²SCAN": {"bader_charge_without_and_with_the_hole_e": [-0.3, 0.11], "species'_gain_of_bader_electrons_with_the_hole": 0.85, "range_of_the_like_atoms'_initial-state_shifts_from_this_one_eV": [0.0, 0.08], "correction_for_the_hole's_images_already_included_eV": -0.01}}, {"line": "W 4f7/2", "atom": "W3", "which_is": "surface W bonded to 10 W, and to N of the species", "atoms_like_it_with_itself": 1, "bond_lengths_ang": {"W": "2.74 to 3.17", "species N": [2.31]}, "height_over_the_clean_face's_outermost_heavy_atom_ang": 0.1, "binding_energy_eV": {"r²SCAN": 31.18, "RPBE": 31.19, "PBEsol": 31.21}, "shifts": [{"from": "the substrate's own line", "eV": {"r²SCAN": -0.21, "RPBE": -0.2, "PBEsol": -0.18}, "initial-state_part_in_r²SCAN_eV": -0.06, "final-state_part_in_r²SCAN_eV": -0.15}], "in_r²SCAN": {"bader_charge_without_and_with_the_hole_e": [0.11, -0.47], "correction_for_the_hole's_images_already_included_eV": 0.0}}], "agreement_of_the_functionals": {"shifts_whose_sign_they_agree_on": 3, "shifts_whose_sign_they_disagree_on": 0, "their_mean_span": "0.14 eV, or 5% of the shifts' mean size"}, "clean_face's_top_atoms'_binding_energies_in_r²SCAN_eV": ["W bonded to 10 W, 0.0 Å deep: 31.16", "W bonded to 14 W, 2.2 Å deep: 31.40"], "structure": {"about": "In Å, with z along the outward normal. The atoms with lines are numbered, and the rest of the species and the slab's nearest atoms follow.", "cell_ang": [[10.951, 0.0, 0.0], [-3.65, 10.325, 0.0], [0.0, 0.0, 20.0]], "atoms": ["N1 0.00 0.00 0.00", "F2 1.16 -0.41 0.66", "W3 0.03 -0.07 -2.30", "F -0.20 1.25 0.59", "F -0.96 -0.76 0.66", "W -0.89 -1.36 -4.54", "W 0.94 1.23 -4.54", "W 0.94 -2.66 -2.39", "W 2.78 -0.06 -2.39", "W -0.89 2.53 -2.39", "W -2.73 -0.07 -2.39", "W -1.79 1.22 -4.53", "W 1.85 -1.35 -4.54", "W 1.86 2.52 -2.39", "W -1.80 -2.65 -2.39"]}, "run_times": ["the ground state of a slab in VASP, in PBEsol and then RPBE and then r²SCAN (68 atoms): 4,246 s on 16 vCPUs (AMD EPYC).", "a core hole of a slab in VASP, in PBEsol and then RPBE and then r²SCAN, 3 runs (68 atoms): 3,766 to 10,566 s each on 16 vCPUs (AMD EPYC)."]}